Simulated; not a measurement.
{"formula": "Fr2LiAmI6", "space_group": "Fm-3m", "property": "orbital make-up of the electronic states", "method": {"name": "r²SCAN+rVV10, with Löwdin's projections of the states", "program": "our DFT code", "known_error": "In our tests on 61 crystals, our DFT code and VASP agreed within 0.05 eV on a centre and 1 point on a share nine times in ten, but another choice of orbitals often changes a share by 10 to 60% of itself, and typically moves a centre by 0.1 eV, or by 0.3 for an early metal's d and 0.7 for a metal's p."}, "notes": ["Our DFT code projects the states on free atoms' orbitals, made orthogonal by Löwdin's method, and our own script averages over energy, so counts and shares are approximate.", "A shell's centre is the mean energy of the middle 80% of its filled states, over all its element's atoms, and its marks are the means around their 10% and 90% points. Its count includes its share of the bonds, so a formally empty shell has one too.", "Energies are from the valence-band top, and states are counted down to −12 eV, or −17 for Am 6d and I 5p. A shell may have gaps between its marks, so its centre is a mean and needn't be a level. Weight in a distant band can pull a mark far out, and the centre too.", "In reality the 5f states of Am are much changed by spin–orbit coupling and by correlation, which are left out, so their figures are only a rough guide.", "The shares of the highest filled and the lowest empty state are means over any states that are degenerate with them. Those within 0.3 eV can differ, since a flatter band nearby can outweigh that state.", "The rest of the states lies in shells that aren't named, such as most elements' outer s, or in no orbital, as between the atoms. Most metals' empty p shells aren't projected on, so their neighbours' counts and shares take in part of that weight.", "The d shell of Am is wide enough to take in part of the neighbours' states, so its weight in the filled states can be too high.", "These states are calculated without spin–orbit coupling, which would split I 5p, and could mix or swap the make-up of the band edges.", "The remaining notes are on the crystal's structure and ground state.", "Nearly all the compounds of Am and Fr from which the hull is built are copies of like elements' compounds, so a missing competing phase is likelier than usual.", "A partly filled 5f shell has several states in r²SCAN, and a calculation can end in one that is up to 0.1 eV per atom above the lowest, with another gap and another ranking of the magnetic orders. In our tests against measurement, r²SCAN bound trivalent americium too weakly, by about 0.8 eV for each Am atom, and tetravalent by 0.4. So it can make americium divalent where it really isn't.", "The ground state's moments on americium are the spins alone, without the orbital moments that spin–orbit coupling brings. In trivalent americium, the usual kind, the orbital moment cancels the spin, so americium may really have no moment.", "r²SCAN puts the filled 5f levels of americium too high and the empty ones too low, so the real gap may be much wider than r²SCAN's, as it was by 1.5 to 2 eV in our tests of three dioxides.", "The ground state's two gaps alone don't show whether spin–orbit coupling has inverted the bands.", "r²SCAN+rVV10 can choose the wrong magnetic order, or give one to a crystal that really has none."], "caution": "The crystal's structure or ground state is in some doubt; see the notes after the results.", "values": {"filled_shells": {"Am 6d": {"electrons_per_atom": 2.1, "centre_eV": null, "lower_mark_eV": null, "upper_mark_eV": -1.4}, "Am 5f": {"electrons_per_atom": 6.4, "centre_eV": -0.92, "lower_mark_eV": -1.7, "upper_mark_eV": -0.3}, "I 5p": {"electrons_per_atom": 5.4, "centre_eV": -1.6, "lower_mark_eV": -2.8, "upper_mark_eV": -0.6}}, "shares_within_0.3_eV_of_the_valence_band_top_percent": {"Am 5f": 51, "I 5p": 47, "the rest": 2}, "shares_within_0.3_eV_of_the_conduction_band_bottom_percent": {"Am 5f": 75, "I 5p": 24, "the rest": 2}, "shares_of_the_highest_filled_state_percent": {"I 5p": 57, "Am 5f": 42, "the rest": 1}, "shares_of_the_lowest_empty_state_percent": {"Am 5f": 90, "I 5p": 7, "the rest": 2}, "other_spins_edge_below_the_valence_band_top_eV": 0.36, "other_spins_edge_above_the_conduction_band_bottom_eV": 2.89, "top_and_bottom_have_opposite_spins": false}, "structure": {"cell": {"a": 11.996}, "sites": [["Fr", "8c", 0.25, 0.25, 0.25], ["Li", "4a", 0, 0, 0], ["Am", "4b", 0.5, 0.5, 0.5], ["I", "24e", 0.2448, 0, 0]], "relaxed_in": "r²SCAN+rVV10", "starting_structure": "a guess, made by putting other elements into another crystal's structure, with its cell estimated from like compounds, by learned potentials and a fit to DFT's volumes"}, "ground_state": {"method": "r²SCAN+rVV10", "program": "our DFT code", "energy_above_hull_meV_per_atom": 0, "magnetic_order": "ferromagnetic", "kind_of_order_is_decided_in_this_method": false}, "notes_on_the_results": {"notes": ["Part of Am 6d lies far down, among the s bands, which pull its lower mark down to −11.8 eV, and can pull its centre too, which comes out at −3.77 eV, so neither is given as a value.", "The remaining notes are on the crystal's structure and ground state.", "The magnetic order is undecided, since the lowest states are too close to rank with confidence.", "A distortion to a lower symmetry strains the crystal by up to 1.3% and shifts atoms by up to 0.01 Å, which is averaged out in the structure that is given."]}, "run_times": {"this_property": ["Our DFT code, r²SCAN+rVV10 single point with density of states (10 atoms, 5×5×5 k-mesh, 8×8×8 k-mesh for the density of states, spin-polarised): 2.0 min on 16 vCPUs (Intel Xeon)."]}}